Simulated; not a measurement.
{"series": "X–H + H in a bond of the channel → bare X + H₂, in a cell of charge +1 (X is the site's own atom), at the dangling bond that H109 leaves in a stack of SiO₂ on relaxed Si₀.₇₅Ge₀.₂₅(001), and in stacks of the same bonding, by the channel's share of Ge", "what_changes": "the channel's share of Ge", "about": "These values are gathered from the members' own records, and the series may have further members that aren't given here. A pair of members is compared in the methods that have both. The methods disagree on it if two put it in opposite orders, each by more than any stated margin, and it's otherwise too close to tell if one is within that margin. Signs are counted likewise. A percentage is null where the mean size is within the margin. Agreement between methods doesn't show that they're right.", "quantities": [{"quantity": "the barrier from the start, in eV", "methods_and_checks": [{"for": ["25%: a dangling bond on Ge, backed by three Si, with Si₀.₇₅Ge₀.₂₅"], "about": "Plane-wave PAW DFT, with waves that fade out about a cutoff of 510 eV and end at 561, the one k-point (¼, ¼, ¼) and 0.01 eV of Gaussian smearing. A learned potential proposed each route, and r²SCAN and HSE06 each relaxed its ends and its elastic band, unless a member's note says otherwise. The other hybrids are single points on HSE06's path, and the other functionals on r²SCAN's. Each member has its own lowest route, so the partner atoms can differ, as well as what the series changes. A route has a start and an end. Each is this route's own local minimum, with the reactants or the products side by side, and their lowest form can lie well under it. A site alone was relaxed once from the clean stack's structure, with no search for lower forms. Against 10 measured activation energies of H₂'s reaction with dangling bonds and of the H's loss, with zero-point terms, HSE06 was 0.35 eV off on average (16% of their size). That missed our marks, but beat predicting no change between like cases. The others' mean misses were: HISS 0.36 eV (17%), r²SCAN 0.39 eV (18%). At the Si and Ge of a channel, its barriers counted from H₂ in the gas were on average 0.33 eV too low (21%), and its energies to free an H atom 0.48 eV too high (18%). Some of the measured barriers count from H₂ dissolved in the oxide, which could move that first error by 0.1 eV (6%) either way. Those are all in Si, SiGe, SiC or SiO₂, and no other material's, passivant's or step's energy was checked. On SiO₂ on relaxed Si₀.₇₅Ge₀.₂₅(001): The alloy's order has two planes of pure Si and two of half Ge in turn, which a trend with depth will follow."}, {"for": ["50%: a dangling bond on Ge, backed by two Si and one Ge, with Si₀.₅Ge₀.₅"], "about": "Plane-wave PAW DFT, with waves that fade out about a cutoff of 510 eV and end at 561, the one k-point (¼, ¼, ¼) and 0.01 eV of Gaussian smearing. A learned potential proposed each route, and r²SCAN and HSE06 each relaxed its ends and its elastic band, unless a member's note says otherwise. The other hybrids are single points on HSE06's path, and the other functionals on r²SCAN's. Each member has its own lowest route, so the partner atoms can differ, as well as what the series changes. A route has a start and an end. Each is this route's own local minimum, with the reactants or the products side by side, and their lowest form can lie well under it. A site alone was relaxed once from the clean stack's structure, with no search for lower forms. Against 10 measured activation energies of H₂'s reaction with dangling bonds and of the H's loss, with zero-point terms, HSE06 was 0.35 eV off on average (16% of their size). That missed our marks, but beat predicting no change between like cases. The others' mean misses were: HISS 0.36 eV (17%), r²SCAN 0.39 eV (18%). At the Si and Ge of a channel, its barriers counted from H₂ in the gas were on average 0.33 eV too low (21%), and its energies to free an H atom 0.48 eV too high (18%). Some of the measured barriers count from H₂ dissolved in the oxide, which could move that first error by 0.1 eV (6%) either way. Those are all in Si, SiGe, SiC or SiO₂, and no other material's, passivant's or step's energy was checked. For SiO₂ on relaxed Si₀.₅Ge₀.₅(001), the HSE06 barrier for electrons from Si₀.₅Ge₀.₅ into amorphous SiO₂, as a mean over its interfaces, is 0.82 eV (27%) under one laboratory's measurement. "}, {"for": ["75%: a dangling bond on Ge, backed by two Ge and one Si, with Si₀.₂₅Ge₀.₇₅"], "about": "Plane-wave PAW DFT, with waves that fade out about a cutoff of 510 eV and end at 561, the one k-point (¼, ¼, ¼) and 0.01 eV of Gaussian smearing. A learned potential proposed each route, and r²SCAN and HSE06 each relaxed its ends and its elastic band, unless a member's note says otherwise. The other hybrids are single points on HSE06's path, and the other functionals on r²SCAN's. Each member has its own lowest route, so the partner atoms can differ, as well as what the series changes. A route has a start and an end. Each is this route's own local minimum, with the reactants or the products side by side, and their lowest form can lie well under it. A site alone was relaxed once from the clean stack's structure, with no search for lower forms. Against 10 measured activation energies of H₂'s reaction with dangling bonds and of the H's loss, with zero-point terms, HSE06 was 0.35 eV off on average (16% of their size). That missed our marks, but beat predicting no change between like cases. The others' mean misses were: HISS 0.36 eV (17%), r²SCAN 0.39 eV (18%). At the Si and Ge of a channel, its barriers counted from H₂ in the gas were on average 0.33 eV too low (21%), and its energies to free an H atom 0.48 eV too high (18%). Some of the measured barriers count from H₂ dissolved in the oxide, which could move that first error by 0.1 eV (6%) either way. Those are all in Si, SiGe, SiC or SiO₂, and no other material's, passivant's or step's energy was checked. For SiO₂ on relaxed Si₀.₂₅Ge₀.₇₅(001), the HSE06 barrier for electrons from Si₀.₂₅Ge₀.₇₅ into amorphous SiO₂, as a mean over its interfaces, is 0.81 eV (26%) under one laboratory's measurement. On SiO₂ on relaxed Si₀.₂₅Ge₀.₇₅(001): The alloy's order has two planes of pure Ge and two of half Ge in turn, which a trend with depth will follow."}], "members": [{"member": "25%: a dangling bond on Ge, backed by three Si, with Si₀.₇₅Ge₀.₂₅", "note": "In HSE06 and r²SCAN an atom over 5 Å away moves by over 0.4 Å between the ends, so the energies may include a change in the stack itself. In r²SCAN another route's start, with the reactants placed otherwise, lies 0.16 eV under this one's, so the barrier from there is that much higher.", "HSE06": 1.44, "HISS": 1.65, "r²SCAN": 1.38}, {"member": "50%: a dangling bond on Ge, backed by two Si and one Ge, with Si₀.₅Ge₀.₅", "note": "In r²SCAN another route's start, with the reactants placed otherwise, lies 0.23 eV under this one's, so the barrier from there is that much higher.", "HSE06": 1.39, "HISS": 1.62, "r²SCAN": 1.32}, {"member": "75%: a dangling bond on Ge, backed by two Ge and one Si, with Si₀.₂₅Ge₀.₇₅", "HSE06": 1.42, "HISS": 1.67, "r²SCAN": 1.31}], "agreement": {"margin": 0.05, "all methods": {"on_each_member's_sign": {"agree": 3, "disagree": 0}, "on_each_pair's_order": {"agree": 0, "disagree": 0, "too_close_to_tell": 3}}, "HISS against HSE06": {"on_each_member's_sign": {"agree": 3, "disagree": 0}, "on_each_pair's_order": {"agree": 0, "disagree": 0, "too_close_to_tell": 3}, "mean_difference": 0.23, "mean_absolute_difference_as_percent_of_the_mean_size": 16.2, "mean_absolute_difference_in_changes_between_members_as_percent_of_their_mean_size": null}, "r²SCAN against HSE06": {"on_each_member's_sign": {"agree": 3, "disagree": 0}, "on_each_pair's_order": {"agree": 0, "disagree": 0, "too_close_to_tell": 3}, "mean_difference": -0.08, "mean_absolute_difference_as_percent_of_the_mean_size": 5.6, "mean_absolute_difference_in_changes_between_members_as_percent_of_their_mean_size": null}}}, {"quantity": "the reverse barrier, in eV", "methods_and_checks": [{"for": ["25%: a dangling bond on Ge, backed by three Si, with Si₀.₇₅Ge₀.₂₅"], "about": "Plane-wave PAW DFT, with waves that fade out about a cutoff of 510 eV and end at 561, the one k-point (¼, ¼, ¼) and 0.01 eV of Gaussian smearing. A learned potential proposed each route, and r²SCAN and HSE06 each relaxed its ends and its elastic band, unless a member's note says otherwise. The other hybrids are single points on HSE06's path, and the other functionals on r²SCAN's. Each member has its own lowest route, so the partner atoms can differ, as well as what the series changes. A route has a start and an end. Each is this route's own local minimum, with the reactants or the products side by side, and their lowest form can lie well under it. A site alone was relaxed once from the clean stack's structure, with no search for lower forms. Against 10 measured activation energies of H₂'s reaction with dangling bonds and of the H's loss, with zero-point terms, HSE06 was 0.35 eV off on average (16% of their size). That missed our marks, but beat predicting no change between like cases. The others' mean misses were: HISS 0.36 eV (17%), r²SCAN 0.39 eV (18%). At the Si and Ge of a channel, its barriers counted from H₂ in the gas were on average 0.33 eV too low (21%), and its energies to free an H atom 0.48 eV too high (18%). Some of the measured barriers count from H₂ dissolved in the oxide, which could move that first error by 0.1 eV (6%) either way. Those are all in Si, SiGe, SiC or SiO₂, and no other material's, passivant's or step's energy was checked. On SiO₂ on relaxed Si₀.₇₅Ge₀.₂₅(001): The alloy's order has two planes of pure Si and two of half Ge in turn, which a trend with depth will follow."}, {"for": ["50%: a dangling bond on Ge, backed by two Si and one Ge, with Si₀.₅Ge₀.₅"], "about": "Plane-wave PAW DFT, with waves that fade out about a cutoff of 510 eV and end at 561, the one k-point (¼, ¼, ¼) and 0.01 eV of Gaussian smearing. A learned potential proposed each route, and r²SCAN and HSE06 each relaxed its ends and its elastic band, unless a member's note says otherwise. The other hybrids are single points on HSE06's path, and the other functionals on r²SCAN's. Each member has its own lowest route, so the partner atoms can differ, as well as what the series changes. A route has a start and an end. Each is this route's own local minimum, with the reactants or the products side by side, and their lowest form can lie well under it. A site alone was relaxed once from the clean stack's structure, with no search for lower forms. Against 10 measured activation energies of H₂'s reaction with dangling bonds and of the H's loss, with zero-point terms, HSE06 was 0.35 eV off on average (16% of their size). That missed our marks, but beat predicting no change between like cases. The others' mean misses were: HISS 0.36 eV (17%), r²SCAN 0.39 eV (18%). At the Si and Ge of a channel, its barriers counted from H₂ in the gas were on average 0.33 eV too low (21%), and its energies to free an H atom 0.48 eV too high (18%). Some of the measured barriers count from H₂ dissolved in the oxide, which could move that first error by 0.1 eV (6%) either way. Those are all in Si, SiGe, SiC or SiO₂, and no other material's, passivant's or step's energy was checked. For SiO₂ on relaxed Si₀.₅Ge₀.₅(001), the HSE06 barrier for electrons from Si₀.₅Ge₀.₅ into amorphous SiO₂, as a mean over its interfaces, is 0.82 eV (27%) under one laboratory's measurement. "}, {"for": ["75%: a dangling bond on Ge, backed by two Ge and one Si, with Si₀.₂₅Ge₀.₇₅"], "about": "Plane-wave PAW DFT, with waves that fade out about a cutoff of 510 eV and end at 561, the one k-point (¼, ¼, ¼) and 0.01 eV of Gaussian smearing. A learned potential proposed each route, and r²SCAN and HSE06 each relaxed its ends and its elastic band, unless a member's note says otherwise. The other hybrids are single points on HSE06's path, and the other functionals on r²SCAN's. Each member has its own lowest route, so the partner atoms can differ, as well as what the series changes. A route has a start and an end. Each is this route's own local minimum, with the reactants or the products side by side, and their lowest form can lie well under it. A site alone was relaxed once from the clean stack's structure, with no search for lower forms. Against 10 measured activation energies of H₂'s reaction with dangling bonds and of the H's loss, with zero-point terms, HSE06 was 0.35 eV off on average (16% of their size). That missed our marks, but beat predicting no change between like cases. The others' mean misses were: HISS 0.36 eV (17%), r²SCAN 0.39 eV (18%). At the Si and Ge of a channel, its barriers counted from H₂ in the gas were on average 0.33 eV too low (21%), and its energies to free an H atom 0.48 eV too high (18%). Some of the measured barriers count from H₂ dissolved in the oxide, which could move that first error by 0.1 eV (6%) either way. Those are all in Si, SiGe, SiC or SiO₂, and no other material's, passivant's or step's energy was checked. For SiO₂ on relaxed Si₀.₂₅Ge₀.₇₅(001), the HSE06 barrier for electrons from Si₀.₂₅Ge₀.₇₅ into amorphous SiO₂, as a mean over its interfaces, is 0.81 eV (26%) under one laboratory's measurement. On SiO₂ on relaxed Si₀.₂₅Ge₀.₇₅(001): The alloy's order has two planes of pure Ge and two of half Ge in turn, which a trend with depth will follow."}], "members": [{"member": "25%: a dangling bond on Ge, backed by three Si, with Si₀.₇₅Ge₀.₂₅", "note": "In HSE06 and r²SCAN an atom over 5 Å away moves by over 0.4 Å between the ends, so the energies may include a change in the stack itself. In r²SCAN another route's start, with the reactants placed otherwise, lies 0.16 eV under this one's, so the barrier from there is that much higher.", "HSE06": 0.67, "HISS": 0.81, "r²SCAN": 0.55}, {"member": "50%: a dangling bond on Ge, backed by two Si and one Ge, with Si₀.₅Ge₀.₅", "note": "In r²SCAN another route's start, with the reactants placed otherwise, lies 0.23 eV under this one's, so the barrier from there is that much higher.", "HSE06": 0.7, "HISS": 0.84, "r²SCAN": 0.57}, {"member": "75%: a dangling bond on Ge, backed by two Ge and one Si, with Si₀.₂₅Ge₀.₇₅", "HSE06": 0.73, "HISS": 0.87, "r²SCAN": 0.57}], "agreement": {"margin": 0.05, "all methods": {"on_each_member's_sign": {"agree": 3, "disagree": 0}, "on_each_pair's_order": {"agree": 0, "disagree": 0, "too_close_to_tell": 3}}, "HISS against HSE06": {"on_each_member's_sign": {"agree": 3, "disagree": 0}, "on_each_pair's_order": {"agree": 1, "disagree": 0, "too_close_to_tell": 2}, "mean_difference": 0.14, "mean_absolute_difference_as_percent_of_the_mean_size": 20.0, "mean_absolute_difference_in_changes_between_members_as_percent_of_their_mean_size": null}, "r²SCAN against HSE06": {"on_each_member's_sign": {"agree": 3, "disagree": 0}, "on_each_pair's_order": {"agree": 0, "disagree": 0, "too_close_to_tell": 3}, "mean_difference": -0.137, "mean_absolute_difference_as_percent_of_the_mean_size": 19.5, "mean_absolute_difference_in_changes_between_members_as_percent_of_their_mean_size": null}}}, {"quantity": "the reaction energy, in eV", "methods_and_checks": [{"for": ["25%: a dangling bond on Ge, backed by three Si, with Si₀.₇₅Ge₀.₂₅"], "about": "Plane-wave PAW DFT, with waves that fade out about a cutoff of 510 eV and end at 561, the one k-point (¼, ¼, ¼) and 0.01 eV of Gaussian smearing. A learned potential proposed each route, and r²SCAN and HSE06 each relaxed its ends and its elastic band, unless a member's note says otherwise. The other hybrids are single points on HSE06's path, and the other functionals on r²SCAN's. Each member has its own lowest route, so the partner atoms can differ, as well as what the series changes. A route has a start and an end. Each is this route's own local minimum, with the reactants or the products side by side, and their lowest form can lie well under it. A site alone was relaxed once from the clean stack's structure, with no search for lower forms. Against 10 measured activation energies of H₂'s reaction with dangling bonds and of the H's loss, with zero-point terms, HSE06 was 0.35 eV off on average (16% of their size). That missed our marks, but beat predicting no change between like cases. The others' mean misses were: HISS 0.36 eV (17%), r²SCAN 0.39 eV (18%). At the Si and Ge of a channel, its barriers counted from H₂ in the gas were on average 0.33 eV too low (21%), and its energies to free an H atom 0.48 eV too high (18%). Some of the measured barriers count from H₂ dissolved in the oxide, which could move that first error by 0.1 eV (6%) either way. Those are all in Si, SiGe, SiC or SiO₂, and no other material's, passivant's or step's energy was checked. On SiO₂ on relaxed Si₀.₇₅Ge₀.₂₅(001): The alloy's order has two planes of pure Si and two of half Ge in turn, which a trend with depth will follow."}, {"for": ["50%: a dangling bond on Ge, backed by two Si and one Ge, with Si₀.₅Ge₀.₅"], "about": "Plane-wave PAW DFT, with waves that fade out about a cutoff of 510 eV and end at 561, the one k-point (¼, ¼, ¼) and 0.01 eV of Gaussian smearing. A learned potential proposed each route, and r²SCAN and HSE06 each relaxed its ends and its elastic band, unless a member's note says otherwise. The other hybrids are single points on HSE06's path, and the other functionals on r²SCAN's. Each member has its own lowest route, so the partner atoms can differ, as well as what the series changes. A route has a start and an end. Each is this route's own local minimum, with the reactants or the products side by side, and their lowest form can lie well under it. A site alone was relaxed once from the clean stack's structure, with no search for lower forms. Against 10 measured activation energies of H₂'s reaction with dangling bonds and of the H's loss, with zero-point terms, HSE06 was 0.35 eV off on average (16% of their size). That missed our marks, but beat predicting no change between like cases. The others' mean misses were: HISS 0.36 eV (17%), r²SCAN 0.39 eV (18%). At the Si and Ge of a channel, its barriers counted from H₂ in the gas were on average 0.33 eV too low (21%), and its energies to free an H atom 0.48 eV too high (18%). Some of the measured barriers count from H₂ dissolved in the oxide, which could move that first error by 0.1 eV (6%) either way. Those are all in Si, SiGe, SiC or SiO₂, and no other material's, passivant's or step's energy was checked. For SiO₂ on relaxed Si₀.₅Ge₀.₅(001), the HSE06 barrier for electrons from Si₀.₅Ge₀.₅ into amorphous SiO₂, as a mean over its interfaces, is 0.82 eV (27%) under one laboratory's measurement. "}, {"for": ["75%: a dangling bond on Ge, backed by two Ge and one Si, with Si₀.₂₅Ge₀.₇₅"], "about": "Plane-wave PAW DFT, with waves that fade out about a cutoff of 510 eV and end at 561, the one k-point (¼, ¼, ¼) and 0.01 eV of Gaussian smearing. A learned potential proposed each route, and r²SCAN and HSE06 each relaxed its ends and its elastic band, unless a member's note says otherwise. The other hybrids are single points on HSE06's path, and the other functionals on r²SCAN's. Each member has its own lowest route, so the partner atoms can differ, as well as what the series changes. A route has a start and an end. Each is this route's own local minimum, with the reactants or the products side by side, and their lowest form can lie well under it. A site alone was relaxed once from the clean stack's structure, with no search for lower forms. Against 10 measured activation energies of H₂'s reaction with dangling bonds and of the H's loss, with zero-point terms, HSE06 was 0.35 eV off on average (16% of their size). That missed our marks, but beat predicting no change between like cases. The others' mean misses were: HISS 0.36 eV (17%), r²SCAN 0.39 eV (18%). At the Si and Ge of a channel, its barriers counted from H₂ in the gas were on average 0.33 eV too low (21%), and its energies to free an H atom 0.48 eV too high (18%). Some of the measured barriers count from H₂ dissolved in the oxide, which could move that first error by 0.1 eV (6%) either way. Those are all in Si, SiGe, SiC or SiO₂, and no other material's, passivant's or step's energy was checked. For SiO₂ on relaxed Si₀.₂₅Ge₀.₇₅(001), the HSE06 barrier for electrons from Si₀.₂₅Ge₀.₇₅ into amorphous SiO₂, as a mean over its interfaces, is 0.81 eV (26%) under one laboratory's measurement. On SiO₂ on relaxed Si₀.₂₅Ge₀.₇₅(001): The alloy's order has two planes of pure Ge and two of half Ge in turn, which a trend with depth will follow."}], "members": [{"member": "25%: a dangling bond on Ge, backed by three Si, with Si₀.₇₅Ge₀.₂₅", "note": "In HSE06 and r²SCAN an atom over 5 Å away moves by over 0.4 Å between the ends, so the energies may include a change in the stack itself. In r²SCAN another route's start, with the reactants placed otherwise, lies 0.16 eV under this one's, so the barrier from there is that much higher.", "HSE06": 0.77, "HISS": 0.85, "r²SCAN": 0.82}, {"member": "50%: a dangling bond on Ge, backed by two Si and one Ge, with Si₀.₅Ge₀.₅", "note": "In r²SCAN another route's start, with the reactants placed otherwise, lies 0.23 eV under this one's, so the barrier from there is that much higher.", "HSE06": 0.69, "HISS": 0.78, "r²SCAN": 0.75}, {"member": "75%: a dangling bond on Ge, backed by two Ge and one Si, with Si₀.₂₅Ge₀.₇₅", "HSE06": 0.69, "HISS": 0.79, "r²SCAN": 0.74}], "agreement": {"margin": 0.05, "all methods": {"on_each_member's_sign": {"agree": 3, "disagree": 0}, "on_each_pair's_order": {"agree": 2, "disagree": 0, "too_close_to_tell": 1}}, "HISS against HSE06": {"on_each_member's_sign": {"agree": 3, "disagree": 0}, "on_each_pair's_order": {"agree": 2, "disagree": 0, "too_close_to_tell": 1}, "mean_difference": 0.09, "mean_absolute_difference_as_percent_of_the_mean_size": 12.6, "mean_absolute_difference_in_changes_between_members_as_percent_of_their_mean_size": 25.0}, "r²SCAN against HSE06": {"on_each_member's_sign": {"agree": 3, "disagree": 0}, "on_each_pair's_order": {"agree": 2, "disagree": 0, "too_close_to_tell": 1}, "mean_difference": 0.0533, "mean_absolute_difference_as_percent_of_the_mean_size": 7.4, "mean_absolute_difference_in_changes_between_members_as_percent_of_their_mean_size": 12.5}}}]}